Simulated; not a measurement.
{"formula": "BiScO4", "space_group": "Cmmm", "property": "point defect", "of": {"defect": "W on Bi's site"}, "method": {"name": "HSE06 supercell at one k-point, with the atoms held where r²SCAN left them after a search in PBEsol, and corrected for its size", "program": "VASP 6.6.1, with our DFT code for the band gap and the permittivities, and pydefect 0.10.1 for the correction", "known_error": "Twenty donors' levels were 0.13 eV from measured ones on average, but the eight deeper than 0.1 eV were 0.3 off and the worst 1.2."}, "notes": ["Charges from +1 to −1 were calculated, in a supercell of 72 atoms whose images lie 9.7 Å apart. There, at one mean-value k-point, away from Γ, VASP relaxed ten defect structures with PBEsol, and then, with r²SCAN, the best at each charge that the defect held. A relaxation stops, often at its first step in the second functional, once it is predicted to gain under 4 meV more in the first or 8 meV in the second, and that gain is counted. One that runs out of steps may have up to 50 meV left. The size correction (after Kumagai and Oba) uses a static permittivity of 16.5 to 17.6 by axis.", "Where W has a partly filled d or f shell, its levels are less sure, since its structures and spins come from semilocal functionals, and a hybrid too can misplace such a shell.", "Each charge's spin was chosen at a k-point that splits degenerate levels, and in PBEsol unless another came close there, so a higher one may be the true one. Only the nearest neighbours are listed, so longer bonds may be left out.", "Spin–orbit coupling is left out, though it is strong in the 5d shell of W, so any level or spin that involves that shell is less sure."], "caution": "Some of these results are doubtful; see the notes after them.", "structure": {"cell": {"a": 6.735, "b": 6.992, "c": 3.282}, "sites": [["Bi", "2a", 0, 0, 0], ["Sc", "2c", 0.5, 0, 0.5], ["O", "4g", 0.3059, 0, 0], ["O", "4j", 0, 0.1952, 0.5]], "relaxed_in": "r²SCAN", "starting_structure": "a calculated one from the Alexandria database"}, "values": {"host_band_gap_eV": 1.75, "stable_charges": null, "transition_levels": [{"charges": "+1/-1", "above_valence_band_eV": null, "below_conduction_band_eV": null}]}, "ground_state": {"method": "r²SCAN", "program": "our DFT code", "energy_above_hull_meV_per_atom": 22, "magnetic_order": "none"}, "notes_on_the_results": {"notes": ["VASP then ran HSE06 on two of the defect's structures and on the perfect cell, with the atoms held. Those are the states that were stable in r²SCAN or might become so, with any other spin that lay lowest in PBEsol but that neither of the two could hold, and the hybrid hasn't tested any other charge. The valence-band top is the perfect cell's highest level, moved by r²SCAN's step from its k-point to the true top, and the gap of 1.7 eV is HSE06's by our DFT code. These values leave out spin–orbit coupling, which widens the ground state's gap by 0.04 eV.", "The study in r²SCAN has these doubts. At a charge of −1, but for the move of the conduction-band bottom to HSE06's, electrons are bound hardly more deeply than in the perfect crystal, if at all, and may lie on the host. So that charge isn't counted. Whether a charge more negative than 0 is stable isn't known, since that turns on an energy that this method can't give. The hybrid ran only on its structures, so a level beside a charge of −1 isn't settled here either.", "As the Fermi level rises through the gap, the defect's charge seems to go from +1 to −1. (+1/−1) isn't settled: at a charge of 0, the search for a trapped electron found only one that has at most a quarter of its orbital on any one atom, and whose depth this method can't give. Such a carrier can still be a small polaron that one atom shares with its neighbours. By r²SCAN or r²SCAN+rVV10, with the self-interaction taken out, most that we examined had over two thirds of their orbital on seven atoms. Whatever that state's energy, the charges +1 and −1 cross 1.66 eV above the valence-band top and 0.09 eV below the conduction-band bottom, so the donor level is at least that deep. The charge of −1 may not be stable at all, since the state at a charge of 0 may lie lower.", "Counting from the valence-band top, the study from r²SCAN's energies, in the same gap, has (+1/−1) unsettled at 1.73 eV. Not all of that study's levels are settled.", "At a charge of +1, it has 6 O at 1.92 to 1.98 Å, where Bi had 6 O at 2.06 to 2.13 Å. At a charge of −1, it has 6 O at 1.84 to 2.03 Å, where Bi had 6 O at 2.06 to 2.13 Å.", "At a charge of −1, HSE06 leaves a force of 0.7 eV/Å, net of any in the perfect cell, on an atom, so that state might gain up to some tenths of an eV by relaxing.", "The remaining notes are on the crystal's structure and ground state.", "At its size, the gap in r²SCAN is typically 20 to 40% too narrow, by our tests, and can be under half the real one."]}, "run_times": {"this_property": ["Our DFT code, r²SCAN single point (6 atoms, 128 k-points): 5 s on 4 vCPUs (AMD EPYC).", "Our DFT code, HSE06 single point with band energies (6 atoms, 216 k-points, bands at 1 k-point): 31 s on 16 vCPUs (AMD EPYC).", "Our DFT code, r²SCAN single point with band energies (6 atoms, 216 k-points, bands at 4 k-points): 6 s on 4 vCPUs (AMD EPYC).", "Our DFT code, r²SCAN DFPT Γ-point phonons, permittivity and Born charges with their ground state (6 atoms, 512 k-points, further k-points of its own for the field's response): 42 s on 16 vCPUs (AMD EPYC).", "pydefect, finite-size charge corrections, 18 runs: 2 to 3 s each on 4 vCPUs (AMD EPYC), summing to 40 s.", "Its runs, timed or not, include those on the perfect crystal, and the semilocal search for the defect's structures."]}}